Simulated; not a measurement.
{"formula": "Sr5Co2F16", "space_group": "Ccce", "property": "electric field gradients and quadrupole couplings", "method": {"name": "r²SCAN+U (U = 2.3 eV on Co)", "program": "dft", "known_error": "In our tests on 74 crystals, none a known magnet or with a U, 83 quadrupole couplings lay typically 10% from the measured ones, but small ones can be far off, and in four salts with nearly degenerate d orbitals Fe's Mössbauer splittings were mostly 1.6 to 3 times too large."}, "notes": ["The gradients are for atoms at rest. Vzz is the tensor's principal value of largest size. A coupling is the size of eQVzz/h, for the isotope's tabulated quadrupole moment Q (Stone, IAEA, INDC(NDS)-0833, 2021). A site's number counts its element's sites in the structure's order.", "The gradients are those of the magnetic state, whose order, uneven filling of the orbitals or slight distortion can give a site a gradient or an asymmetry that the structure's symmetry forbids. Where it makes a site's atoms differ, the largest is given. An NQR line leaves out the hyperfine field of that order, which would split it.", "The remaining notes are on the crystal's structure and ground state.", "In our tests on five chlorides and bromides, the gap in r²SCAN with a U was up to 1.5 eV too narrow. We have tested no fluoride, whose gap may be several eV too narrow.", "r²SCAN+U can choose the wrong magnetic order, or give one to a crystal that really has none."], "caution": "Some of these results are doubtful; see the notes after them.", "values": {"sites": {"Sr1": {"Vzz_1e21_V_per_m2": -7.1, "asymmetry": 0.16, "isotope": "87Sr", "quadrupole_coupling_size_MHz": 52.4, "highest_NQR_line_MHz": 8.71}, "Sr2": {"Vzz_1e21_V_per_m2": 2.31, "asymmetry": 0.33, "isotope": "87Sr", "quadrupole_coupling_size_MHz": 17.1, "highest_NQR_line_MHz": 2.82}, "Sr3": {"Vzz_1e21_V_per_m2": -5.93, "asymmetry": 0.97, "isotope": "87Sr", "quadrupole_coupling_size_MHz": 43.7, "highest_NQR_line_MHz": 6.7}, "Co": {"Vzz_1e21_V_per_m2": 22.2, "asymmetry": 0.21, "Vzz_axis": "along c", "isotope": "59Co", "quadrupole_coupling_size_MHz": 226, "highest_NQR_line_MHz": 48.1}, "F1": {"Vzz_1e21_V_per_m2": 7.3, "asymmetry": 0.34}, "F2": {"Vzz_1e21_V_per_m2": 7.47, "asymmetry": 0.35}, "F3": {"Vzz_1e21_V_per_m2": 7.66, "asymmetry": 0.55}, "F4": {"Vzz_1e21_V_per_m2": 0.92, "asymmetry": 0.22}}}, "structure": {"origin_choice": 2, "cell": {"a": 7.517, "b": 12.644, "c": 14.317}, "sites": [["Sr", "4a", 0, 0.25, 0.25], ["Sr", "8g", 0, 0.25, 0.5341], ["Sr", "8h", 0.25, 0, 0.1167], ["Co", "8h", 0.25, 0, 0.3668], ["F", "16i", 0.0391, 0.0893, 0.869], ["F", "16i", 0.1413, 0.0813, 0.463], ["F", "16i", 0.1684, 0.0869, 0.2691], ["F", "16i", 0.1874, 0.1983, 0.1008]], "relaxed_in": "r²SCAN+U (U = 2.3 eV on Co)", "starting_structure": "a guess, made by putting other elements into another crystal's structure, and relaxing or resizing it with learned potentials"}, "ground_state": {"method": "r²SCAN+U", "program": "dft", "energy_above_hull_meV_per_atom": 2, "magnetic_order": "antiferromagnetic"}, "notes_on_the_results": {"notes": ["By Löwdin's projections, Co's d orbitals hold 6.69 electrons, and dxy + dx²−y² − (dxz + dyz)/2 − dz² is +0.79, with z along the axis of Vzz. These counts move charge from anions to cations, so they compare only between sites with like neighbours, and to about 0.03 electron. A positive imbalance makes Vzz more positive, but uneven p orbitals, which aren't counted, often outweigh it.", "Where the asymmetry is near 1, Vzz's sign and axis say little.", "The remaining notes are on the crystal's structure and ground state.", "The electrons with a U may settle in several states, and this is the lowest that a search found in this cell."]}, "run_times": {"this_property": ["r²SCAN+U single point with electric field gradients (46 atoms, 75 k-points, spin-polarised): 3.3 min on 16 vCPUs (AMD EPYC).", "r²SCAN+U single point (46 atoms, 75 k-points, spin-polarised): 5.8 min on 16 vCPUs (AMD EPYC).", "Together these used 2.4 vCPU-hours."]}}